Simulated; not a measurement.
{"formula": "CuWO4", "space_group": "P2_1/c", "property": "magnetic ground state among collinear orders", "method": {"name": "r²SCAN+U (U = 3 eV on Cu and 3 eV on W)", "program": "dft", "known_error": "It can choose the wrong order, or give one to a crystal that really has none, and on three antiferromagnets of divalent Cu in our tests, r²SCAN with a U made the strongest coupling 1.3 to 1.9 times the measured one. Its competing phases and elements may have used any of our builds. Put on one zero, their energies agreed within 0.13 meV per atom in nine of ten, but about one magnetic run in fifty ended in another state."}, "notes": ["The moments are spins alone, and a site's is that within a sphere whose radius is about 0.4 of its atom's shortest bond.", "A label such as O1 counts that element's sites, in the structure's order.", "The values with spin–orbit coupling rest on a further run, with no atom moved and the spins started along c. All the others leave it out.", "In our tests on ten oxides and oxychlorides of divalent Cu, the gap in r²SCAN with a U missed measured ones by 0.4 eV on average, and was from 1.0 too narrow to 0.4 too wide."], "caution": "Some of these results are doubtful; see the notes after them.", "values": {"magnetic_order": "antiferromagnetic", "kind_of_order_is_decided_in_this_method": true, "net_moment_μB_per_formula_unit": 0.0, "site_moments_μB": {"Cu": [0.72, -0.72], "O1": [0.03, -0.03], "O2": [0.04, -0.04]}, "with_spin_orbit": {"sizes_of_spin_moments_μB": {"Cu": 0.72}}, "without_it_on_the_same_k_points": {"sizes_of_spin_moments_μB": {"Cu": 0.72}}, "list_of_orders": [{"order": "the ground state's order (spins opposed in none of the Cu–Cu pairs at 3.64 Å, all at 5.40 Å and none at 5.60 Å)", "energy_meV_per_magnetic_atom": -12.0}, {"order": "spins opposed in half of the Cu–Cu pairs at 3.64 Å, none at 5.40 Å and all at 5.60 Å", "energy_meV_per_magnetic_atom": -11.3}, {"order": "spins opposed in all of the Cu–Cu pairs at 3.64 Å, all at 5.40 Å and none at 5.60 Å", "energy_meV_per_magnetic_atom": -9.9}, {"order": "spins opposed in half of the Cu–Cu pairs at 3.64 Å, none at 5.40 Å and none at 5.60 Å", "energy_meV_per_magnetic_atom": -8.2}, {"order": "parallel spins", "energy_meV_per_magnetic_atom": 0}]}, "structure": {"cell": {"a": 5.396, "b": 4.64, "c": 5.604, "beta": 109.62}, "sites": [["Cu", "2a", 0, 0, 0], ["W", "2d", 0.5, 0, 0.5], ["O", "4e", 0.1904, 0.2016, 0.4142], ["O", "4e", 0.3566, 0.7107, 0.6821]], "relaxed_in": "r²SCAN+U (U = 3 eV on Cu and 3 eV on W)", "starting_structure": "a calculated one from the Open Quantum Materials Database"}, "ground_state": {"method": "r²SCAN+U", "program": "dft", "energy_above_hull_meV_per_atom": 88}, "notes_on_the_results": {"notes": ["By their coarse meshes of k-points, the list's energies can be several meV off.", "The crystal lies 88 meV per atom above another structure of this formula, a measured one (COD 2101692) in space group P-1.", "Spins are parallel out to 4.64 Å, and opposed in all of the Cu–Cu pairs at 5.40 Å and in none at 5.60 Å. The spins form alternating (100) layers, 5.1 Å apart.", "This is the lowest state found from 11 collinear starts. The list's distances and energies, per Cu, are from rougher runs with fewer k-points, on the structure relaxed from parallel spins. With the full k-points, and relaxed only where that promised a gain, this state lies 12.1 meV per Cu below parallel spins. Relaxing this order promised next to no gain, so its structure is the one to which the parallel start relaxed. The list leaves out further states, from −8.0 up.", "The electrons with a U may settle in several states, and this is the lowest that a search found in this cell."]}}